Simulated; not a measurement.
{"material": "amorphous SiO₂/largely crystalline HfO₂ with an oxide layer of 50% Ac and 50% Ge", "family": "dipole layers between amorphous silica and largely crystalline hafnia", "design": {"dopant": "Ge", "codopant": "Ac", "share": 50}, "added_cations_1e14_per_cm2": {"Ac": 3.63, "Ge": 3.63}, "method": "Learned potentials made this structure. NEP89 quenched the two films, and PET-MAD relaxed them, and then, with every mass set to 25 u, melted the middle of the stack at 5000 K, held it at 3200 K for 4.5 ps, cooled it to 1400 K in 9 ps and then to 100 K, and relaxed it. r²SCAN at 500 eV (PAW, Γ point, dipole correction) then relaxed it for up to 12 steps, towards 0.12 eV/Å. Atoms tagged 0 stayed where the potentials put them, and those tagged 2 moved as one body. The undoped stacks' and crystalline oxides' values were calculated beforehand in the DFT code, with the same PAW files. A threshold shift is the vacuum step of a blank, which is the same stack with a layer of HfO₂, less this stack's.", "check_against_measurements": "This method missed its check: for six elements, differences between mean shifts were 0.32 V off, where 0.25 was allowed and predicting no change gives 0.44. That supports a large change's direction, and not its size. The other quantities are unchecked. No measured shift was compared for Ac. No measured shift was compared for Ge.", "limits": "There is no silicon channel, gate metal or fixed charge, and the layer was put at the interface by hand. The potentials have no explicit long-range electrostatics. PET-MAD's energies favour large dipoles more than r²SCAN's do, so it probably exaggerates differences between layers. The slab's free faces can set its gap. The melt's height is fixed by an assumed volume for each oxide, which the added thickness mostly repeats.", "note": "This is one small glass. Its step scatters from glass to glass by 0.6 to 1.2 V, depending on the layer, so only the mean of many is a prediction. A state's shares are as the DFT code divides it among the atoms, and another division would give other shares.", "zero_of_the_shifts": "The blank only adds HfO₂ to HfO₂, which should shift nothing, yet its vacuum step lies 0.26 ± 0.05 V from that of the stack with no layer, for an unknown cause. So the zero of these shifts is unsure by about that much, and those from the blank were mostly more negative than the measured ones.", "threshold_shift_of_all_cells_V": {"mean": -0.442, "standard_error": 0.082, "cells": 124, "mean_from_the_stack_with_no_layer": -0.177}, "r2SCAN": {"vacuum_step_hafnia_less_silica_eV": -1.856, "slab_gap_eV": 3.893, "highest_filled_state_shares": {"O": 0.94, "Si": 0.01, "Hf": 0.02, "Ac": 0.02, "Ge": 0.02}, "lowest_empty_state_shares": {"O": 0.56, "Si": 0.01, "Hf": 0.28, "Ac": 0.06, "Ge": 0.09}, "threshold_shift_V": 0.263, "largest_force_left_eV_per_angstrom": 0.076, "dopants": {"Ac": {"effective_coordination_number": 4.62, "oxygen_bond_angstrom": 2.459, "share_of_its_oxygens_on_Si": 0.32, "share_of_its_oxygens_on_Hf": 0.42}, "Ge": {"effective_coordination_number": 3.95, "oxygen_bond_angstrom": 1.758, "share_of_its_oxygens_on_Si": 0.44, "share_of_its_oxygens_on_Hf": 0.25}}, "Si_O_Si_bridges": 42, "oxygens_on_one_Si": 12, "O_O_bonds": 0}, "structure_from_the_learned_potentials": {"cell_angstrom": [10.5, 10.5, 30.0], "elements": "O O O Si O O Si O O Si Si Si O O Si Si O Si O Si O Si Si Si O O Si O Si O O O Si Si O O Si O O Si O O Si O O O O O O O O O O Si O Si Si O O Si O O O O O O O O Si O O O O O O O Hf Hf Hf Hf Hf Hf O Hf O Hf O O O O Hf O Hf O O O Hf O O Hf O O O O O O Hf Hf O O O O Hf Hf O O O O O O O O O O Hf O O O O O Hf Hf Hf Hf O Hf O Hf O O O O O Hf Ac Ac O O Ge O O Ge O O O O O Ac O O O Ac Ge O Ge O", "tags": "1001000010000011101111011111001000101000010000101111001100011000011101012112222121111112122211222211221111112121212121112122212122112222121212211111111111111111111111", "positions_angstrom": [[3.056, 7.745, 14.169], [1.394, 6.51, 7.711], [8.62, 4.161, 5.453], [0.673, 6.762, 11.264], [8.257, 10.079, 8.993], [5.277, 7.773, 5.925], [3.845, 8.242, 6.493], [9.301, 0.424, 6.891], [4.902, 8.277, 10.483], [4.896, 7.31, 9.204], [1.675, 0.043, 9.079], [8.517, 4.153, 8.581], [9.757, 8.275, 7.625], [2.667, 0.768, 8.042], [7.554, 0.711, 10.014], [2.269, 4.316, 15.916], [5.098, 3.155, 12.845], [6.628, 7.547, 6.779], [4.47, 5.863, 9.788], [2.838, 0.238, 12.06], [4.279, 2.166, 10.365], [7.858, 7.971, 12.912], [4.367, 3.67, 6.496], [5.528, 9.282, 11.543], [8.635, 1.104, 11.172], [10.279, 5.504, 11.712], [8.655, 5.375, 11.505], [0.839, 7.76, 12.548], [2.022, 5.938, 6.328], [6.277, 7.185, 8.346], [8.796, 9.285, 12.83], [3.202, 4.806, 6.362], [3.911, 0.792, 7.031], [8.727, 9.536, 7.542], [6.703, 2.065, 9.575], [3.847, 7.892, 8.097], [1.669, 8.481, 13.723], [3.892, 2.138, 6.073], [4.679, 3.568, 8.085], [0.535, 7.675, 8.431], [0.061, 2.708, 6.622], [8.056, 4.395, 12.583], [7.195, 4.681, 6.124], [7.486, 8.92, 6.711], [1.434, 8.998, 8.675], [0.747, 5.16, 5.611], [9.944, 1.247, 13.749], [3.81, 9.864, 6.25], [10.476, 7.308, 9.912], [6.454, 10.3, 10.787], [6.292, 8.586, 12.819], [1.271, 4.436, 18.92], [7.202, 4.192, 7.661], [10.064, 4.243, 6.273], [8.054, 6.917, 11.7], [3.515, 5.635, 11.078], [5.148, 2.332, 9.014], [7.341, 6.294, 6.062], [0.371, 0.977, 8.878], [3.936, 2.855, 11.816], [2.227, 0.019, 10.605], [2.702, 7.331, 5.739], [9.688, 4.899, 7.724], [8.979, 2.593, 8.698], [5.714, 4.137, 5.646], [2.178, 6.466, 10.802], [3.059, 4.122, 11.328], [8.326, 4.891, 9.987], [9.943, 1.676, 7.746], [4.298, 6.151, 12.388], [5.21, 1.019, 8.027], [4.335, 10.1, 12.305], [9.862, 0.809, 24.547], [1.078, 9.606, 19.002], [8.135, 1.462, 19.167], [1.112, 3.202, 22.531], [2.865, 4.62, 23.012], [1.112, 1.957, 24.119], [8.118, 7.202, 24.122], [2.795, 5.775, 18.892], [6.364, 4.621, 23.011], [7.943, 3.079, 20.372], [1.32, 7.185, 18.382], [8.196, 8.077, 20.448], [9.789, 3.922, 20.806], [2.986, 0.102, 18.956], [9.977, 7.076, 20.553], [8.124, 8.451, 22.539], [7.796, 4.123, 18.709], [1.114, 5.73, 22.732], [9.865, 9.866, 23.025], [1.116, 8.452, 22.538], [1.18, 3.147, 20.382], [9.815, 9.677, 20.859], [9.868, 8.498, 24.501], [2.864, 8.5, 24.495], [8.114, 1.955, 24.117], [2.862, 3.252, 24.487], [8.031, 7.137, 14.292], [6.454, 5.685, 19.028], [9.863, 3.251, 24.492], [4.613, 0.482, 22.728], [6.874, 8.925, 16.068], [10.115, 10.42, 17.047], [6.335, 9.585, 20.932], [8.076, 6.762, 18.935], [4.617, 8.087, 20.448], [0.766, 8.747, 17.038], [4.616, 5.734, 22.724], [5.166, 5.781, 14.961], [6.361, 3.251, 24.483], [5.893, 2.31, 16.025], [2.862, 9.868, 23.021], [6.407, 0.211, 19.316], [2.869, 6.057, 24.54], [6.283, 4.379, 20.778], [8.116, 0.478, 22.733], [0.385, 1.763, 19.262], [3.003, 4.378, 20.8], [4.658, 6.649, 18.836], [2.863, 0.812, 24.543], [7.978, 9.455, 18.927], [1.111, 0.48, 22.734], [4.611, 3.208, 22.528], [6.363, 9.869, 23.02], [6.151, 1.791, 20.594], [6.365, 6.058, 24.539], [4.742, 1.317, 18.264], [8.119, 3.202, 22.53], [8.116, 5.731, 22.728], [9.718, 0.2, 19.024], [4.556, 3.013, 20.43], [4.612, 1.958, 24.113], [4.617, 7.204, 24.118], [9.864, 6.056, 24.544], [9.865, 4.617, 23.016], [7.172, 0.951, 13.725], [1.115, 7.203, 24.123], [0.87, 8.8, 15.066], [6.366, 8.5, 24.492], [2.797, 7.057, 20.549], [4.615, 8.456, 22.536], [6.361, 0.811, 24.541], [1.088, 8.172, 20.462], [0.982, 1.284, 15.385], [5.602, 10.444, 14.93], [2.925, 1.848, 20.084], [7.368, 5.897, 16.672], [4.702, 2.743, 17.2], [1.996, 10.027, 13.25], [2.892, 1.78, 12.529], [3.771, 6.113, 14.064], [0.77, 3.727, 16.03], [4.757, 3.973, 18.51], [4.699, 9.47, 18.935], [9.544, 7.596, 16.715], [2.748, 5.48, 16.898], [9.759, 5.379, 17.911], [3.196, 2.921, 16.268], [6.365, 7.04, 20.667], [2.563, 4.848, 14.389], [6.668, 4.096, 14.35], [7.857, 7.474, 16.047], [2.914, 9.607, 20.819], [8.649, 0.57, 12.848], [2.429, 10.256, 16.995]]}, "structure_after_r2SCAN": {"cell_angstrom": [10.5, 10.5, 30.0], "elements": "O O O Si O O Si O O Si Si Si O O Si Si O Si O Si O Si Si Si O O Si O Si O O O Si Si O O Si O O Si O O Si O O O O O O O O O O Si O Si Si O O Si O O O O O O O O Si O O O O O O O Hf Hf Hf Hf Hf Hf O Hf O Hf O O O O Hf O Hf O O O Hf O O Hf O O O O O O Hf Hf O O O O Hf Hf O O O O O O O O O O Hf O O O O O Hf Hf Hf Hf O Hf O Hf O O O O O Hf Ac Ac O O Ge O O Ge O O O O O Ac O O O Ac Ge O Ge O", "tags": "1001000010000011101111011111001000101000010000101111001100011000011101012112222121111112122211222211221111112121212121112122212122112222121212211111111111111111111111", "positions_angstrom": [[2.899, 7.763, 14.12], [1.394, 6.51, 7.711], [8.62, 4.161, 5.453], [0.608, 6.769, 11.237], [8.257, 10.079, 8.993], [5.277, 7.773, 5.925], [3.845, 8.242, 6.493], [9.301, 0.424, 6.891], [4.82, 8.304, 10.452], [4.896, 7.31, 9.204], [1.675, 0.043, 9.079], [8.517, 4.153, 8.581], [9.757, 8.275, 7.625], [2.667, 0.768, 8.042], [7.517, 0.706, 9.991], [1.824, 4.408, 15.745], [4.96, 3.184, 12.773], [6.628, 7.547, 6.779], [4.459, 5.875, 9.802], [2.727, 0.258, 12.068], [4.235, 2.137, 10.325], [7.699, 7.941, 12.866], [4.367, 3.67, 6.496], [5.432, 9.323, 11.496], [8.574, 1.057, 11.162], [10.212, 5.534, 11.73], [8.589, 5.37, 11.511], [0.74, 7.845, 12.451], [2.022, 5.938, 6.328], [6.277, 7.185, 8.346], [8.653, 9.238, 12.841], [3.202, 4.806, 6.362], [3.911, 0.792, 7.031], [8.727, 9.536, 7.542], [6.694, 2.085, 9.57], [3.847, 7.892, 8.097], [1.52, 8.508, 13.683], [3.892, 2.138, 6.073], [4.679, 3.568, 8.085], [0.535, 7.675, 8.431], [0.061, 2.708, 6.622], [7.98, 4.402, 12.586], [7.195, 4.681, 6.124], [7.486, 8.92, 6.711], [1.434, 8.998, 8.675], [0.747, 5.16, 5.611], [9.777, 1.208, 13.68], [3.81, 9.864, 6.25], [10.424, 7.289, 9.874], [6.372, 10.315, 10.728], [6.157, 8.588, 12.759], [0.909, 4.357, 18.747], [7.202, 4.192, 7.661], [10.064, 4.243, 6.273], [7.957, 6.908, 11.652], [3.448, 5.635, 11.05], [5.148, 2.332, 9.014], [7.341, 6.294, 6.062], [0.371, 0.977, 8.878], [3.824, 2.859, 11.739], [2.156, -0.014, 10.616], [2.702, 7.331, 5.739], [9.688, 4.899, 7.724], [8.979, 2.593, 8.698], [5.714, 4.137, 5.646], [2.12, 6.484, 10.786], [2.966, 4.118, 11.204], [8.306, 4.878, 9.983], [9.943, 1.676, 7.746], [4.179, 6.108, 12.407], [5.21, 1.019, 8.027], [4.238, 10.137, 12.267], [9.394, 0.734, 24.395], [0.624, 9.567, 18.9], [7.692, 1.428, 19.05], [0.645, 3.127, 22.379], [2.398, 4.544, 22.86], [0.645, 1.882, 23.967], [7.651, 7.126, 23.97], [2.398, 5.74, 18.731], [5.897, 4.545, 22.859], [7.477, 3.055, 20.214], [0.899, 7.151, 18.298], [7.746, 8.044, 20.296], [9.336, 3.888, 20.647], [2.528, 0.08, 18.865], [9.523, 7.03, 20.441], [7.656, 8.376, 22.387], [7.338, 4.082, 18.557], [0.647, 5.655, 22.58], [9.398, 9.79, 22.873], [0.649, 8.376, 22.386], [0.731, 3.107, 20.229], [9.346, 9.624, 20.72], [9.401, 8.422, 24.349], [2.396, 8.424, 24.343], [7.646, 1.879, 23.965], [2.395, 3.177, 24.335], [7.752, 7.068, 14.232], [6.03, 5.675, 18.838], [9.396, 3.175, 24.34], [4.146, 0.406, 22.576], [6.489, 8.835, 16.02], [9.694, 10.364, 16.925], [5.883, 9.538, 20.789], [7.649, 6.74, 18.797], [4.176, 8.039, 20.287], [0.366, 8.706, 16.922], [4.148, 5.659, 22.572], [4.807, 5.675, 15.047], [5.894, 3.176, 24.331], [5.461, 2.3, 15.938], [2.395, 9.792, 22.869], [5.954, 0.194, 19.192], [2.401, 5.982, 24.388], [5.82, 4.339, 20.625], [7.649, 0.402, 22.58], [-0.077, 1.724, 19.124], [2.561, 4.321, 20.681], [4.232, 6.662, 18.663], [2.396, 0.736, 24.391], [7.517, 9.435, 18.788], [0.644, 0.404, 22.582], [4.144, 3.132, 22.376], [5.896, 9.793, 22.868], [5.696, 1.755, 20.47], [5.898, 5.982, 24.387], [4.252, 1.388, 18.198], [7.652, 3.127, 22.378], [7.649, 5.655, 22.576], [9.267, 0.15, 18.871], [4.101, 2.974, 20.252], [4.145, 1.882, 23.961], [4.15, 7.128, 23.966], [9.397, 5.98, 24.392], [9.398, 4.542, 22.864], [6.992, 0.918, 13.664], [0.648, 7.127, 23.971], [0.626, 8.728, 14.981], [5.899, 8.424, 24.34], [2.374, 6.991, 20.416], [4.148, 8.381, 22.384], [5.894, 0.736, 24.389], [0.648, 8.094, 20.311], [0.659, 1.321, 15.405], [5.332, 10.407, 14.79], [2.446, 1.801, 20.013], [7.009, 5.84, 16.567], [4.241, 2.768, 17.048], [1.915, 10.067, 13.292], [2.768, 1.809, 12.462], [3.52, 6.09, 14.042], [0.321, 3.841, 15.876], [4.259, 4.011, 18.359], [4.247, 9.474, 18.812], [9.168, 7.578, 16.625], [2.273, 5.584, 16.73], [9.382, 5.333, 17.78], [2.727, 2.997, 16.146], [5.918, 6.999, 20.509], [2.183, 4.928, 14.231], [6.488, 4.12, 14.313], [7.491, 7.427, 15.964], [2.454, 9.539, 20.696], [8.475, 0.518, 12.827], [2.016, 10.244, 16.93]]}, "run_times": ["melt and quench of 2 cells with the learned potential PET-MAD, 64 runs (166 atoms): 2,563 to 6,130 s each on 4 vCPUs (AMD EPYC, Intel Xeon).", "r²SCAN relaxation, 128 runs (166 atoms): 280 to 3,673 s each on 16 vCPUs (AMD EPYC, Intel Xeon).", "HSE06 single point, 4 runs (166 atoms): 729 to 1,142 s each on 16 vCPUs (AMD EPYC)."]}